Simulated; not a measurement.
{"formula": "NiAsO4", "space_group": "I4_1md", "property": "band gap", "method": {"name": "HSE06, without phonons or spin–orbit coupling", "program": "dft", "known_error": "In our tests on 44 magnetic insulators of 3d metals, HSE06 missed the measured gap, mostly an edge of absorption, by 0.7 eV on average, and was usually too wide."}, "notes": ["The least direct gap is taken within one spin.", "HSE06's band edges were sought on its k-mesh, at points where the ground state's bands lie at or near their edges, and where its own levels pointed to a narrower gap. So a place that symmetry doesn't fix is usually taken from those bands, and is only rough.", "HSE06 can hold up moments and open a false gap in a compound that is really a metal, as many with one d electron or a mixed valence are.", "Coordinates of k are in the reciprocal axes of the conventional cell.", "The remaining notes are on the crystal's structure and ground state.", "r²SCAN+U can choose the wrong magnetic order, or give one to a crystal that really has none."], "structure": {"cell": {"a": 6.273, "c": 5.7}, "sites": [["Ni", "4a", 0, 0, 0], ["As", "4a", 0, 0, 0.4881], ["O", "8b", 0, 0.188, 0.254], ["O", "8b", 0, 0.1901, 0.732]], "relaxed_in": "r²SCAN+U (U = 2.4 eV on Ni)", "starting_structure": "a calculated one from the Alexandria database"}, "values": {"band_gap_eV": 1.36, "gap_type": "indirect", "valence_top_at": "Γ", "conduction_bottom_at": "near k = (0, 0, 0.45)", "least_direct_gap_eV": 1.55, "least_direct_gap_at": "near k = (0, 0, 0.31)", "sizes_of_the_largest_moments_within_atomic_spheres_μB": {"Ni": 1.08}}, "ground_state": {"method": "r²SCAN+U", "program": "dft", "energy_above_hull_meV_per_atom": 104, "band_gap_eV": 0.31, "magnetic_order": "ferromagnetic"}, "notes_on_the_results": {"notes": ["Both edges belong to the majority spin."]}, "run_times": {"this_property": ["HSE06 single point with band energies (12 atoms, 4×4×4 k-mesh, bands at 2 k-points, spin-polarised): 43 s on 16 vCPUs (AMD EPYC)."]}}